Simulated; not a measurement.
{"formula": "Mg3RhGa", "space_group": "Pmmn", "property": "relaxed structure and formation energy", "method": {"name": "r²SCAN", "program": "dft", "known_error": "On alloys and other crystals with few anions or none in our tests, it missed measured formation enthalpies by 0.05 eV per atom and volumes by 1.5% on average. Its competing phases and elements may have used any of our builds. Put on one zero, their energies agreed within 0.13 meV per atom in nine of ten, but about one magnetic run in fifty ended in another state."}, "notes": ["A learned potential took the relaxation's first steps, and DFT finished it. No distortion of lower symmetry was looked for, except any that an order of spins or orbitals brings, so the crystal may be unstable against one.", "The hull is built from a list of measured and predicted phases of these elements, in the same method. Most of those were relaxed by a learned potential and then loosely by DFT, which in a few left the potential's cell as it was.", "In our tests the cohesive energies of 22 transition metals missed by 0.4 eV per atom on average, and a compound carries its elements' errors in proportion.", "The states at the Fermi level are averaged over about 0.1 eV.", "A label such as Mg1 counts that element's sites, in the structure's order.", "The formation energy is relative to hcp Mg, fcc Rh and α-Ga."], "structure": {"origin_choice": 2, "cell": {"a": 4.438, "b": 7.792, "c": 5.293}, "sites": [["Mg", "2a", 0.25, 0.25, 0.2442], ["Mg", "4e", 0.25, 0.0566, 0.7185], ["Rh", "2b", 0.25, 0.75, 0.5002], ["Ga", "2b", 0.25, 0.75, 0.0338]], "relaxed_in": "r²SCAN", "before_relaxation": {"source": "a calculated one from the Alexandria database", "space_group": "Pmmn", "origin_choice": 2, "cell": {"a": 4.452, "b": 7.772, "c": 5.406}, "sites": [["Mg", "2a", 0.25, 0.25, 0.2462], ["Mg", "4e", 0.25, 0.0563, 0.7169], ["Rh", "2b", 0.25, 0.75, 0.4951], ["Ga", "2b", 0.25, 0.75, 0.0344]]}}, "values": {"formation_energy_eV_per_atom": -0.35, "energy_above_hull_meV_per_atom": 84, "cohesive_energy_eV_per_atom": 3.03, "band_gap_eV": 0.0, "states_at_fermi_level_per_eV_per_atom": 0.47, "unenhanced_sommerfeld_coefficient_mJ_per_K2_per_mol_of_atoms": 1.1, "density_g_per_cm3": 4.46, "volume_Å3_per_atom": 18.3, "magnetic_order": "none", "dimensions_of_bonding": 3, "is_polar": false, "nearest_neighbours_Å": {"Rh–Ga": 2.47, "Mg–Rh": 2.6}, "neighbours": {"Mg1": "2 Rh at 2.60 Å, 2 Ga at 2.66 Å and 8 Mg (2 at 2.93, 2 at 3.16 and 4 at 3.27 Å)", "Mg2": "3 Rh (1 at 2.65 and 2 at 2.92 Å), 3 Ga (1 at 2.91 and 2 at 2.99 Å) and 7 Mg at 2.93 to 3.32 Å", "Rh": "2 Ga at 2.47 and 2.82 Å and 8 Mg (2 at 2.60, 2 at 2.65 and 4 at 2.92 Å)", "Ga": "2 Rh at 2.47 and 2.82 Å and 8 Mg (2 at 2.66, 2 at 2.91 and 4 at 2.99 Å)"}, "lowest_mixture_of_other_formulas": [{"formula": "Mg2RhGa", "space_group": "P6_3/mmc", "share_of_atoms": 0.682, "formation_energy_eV_per_atom": -0.492, "structure_is_from": "Alexandria"}, {"formula": "Mg44Rh7", "space_group": "F-43m", "share_of_atoms": 0.215, "formation_energy_eV_per_atom": -0.228, "structure_is_from": "the Materials Project"}, {"formula": "Mg5Ga2", "space_group": "Ibam", "share_of_atoms": 0.103, "formation_energy_eV_per_atom": -0.142, "structure_is_from": "the Materials Project"}], "energy_above_that_mixture_meV_per_atom": 49}, "notes_on_the_results": {"notes": ["The crystal lies 84 meV per atom above another structure of this formula, one built by analogy with a form of Mg₃RhSn, in space group Cmcm. That structure has a formation energy of −0.434 eV per atom and 17.9 Å³ per atom, and is listed with 10 atoms in its primitive cell. On its own mesh of k-points, that structure's gap is zero in r²SCAN.", "No lower state came from starting with parallel or opposed spins."]}, "run_times": {"relaxation_and_ground_state": ["The learned potential PET-MAD, first guess at the structure, which DFT may not use (10 atoms): 12 s on 4 vCPUs (AMD EPYC).", "r²SCAN single point, 7 runs (10 atoms): from 10 s (180 k-points, light settings) to 41 s (180 k-points, spin-polarised, light settings) on 4 vCPUs (Intel Xeon), summing to 2.4 min.", "r²SCAN single point, 4 runs (20 atoms, spin-polarised, light settings): from 6 s (90 k-points) to 18 s (96 k-points) on 16 vCPUs, summing to 52 s.", "r²SCAN relaxation (10 atoms, 224 k-points, 6 steps): 12 s on 16 vCPUs (Intel Xeon).", "r²SCAN single point with band energies (10 atoms, 240 k-points, bands at 215 k-points): 15 s on 16 vCPUs (Intel Xeon).", "Together these used 32 vCPU-minutes."]}}